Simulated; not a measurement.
{"material": "amorphous Al₀.₅Hf₀.₅O₁.₂₇N₀.₃₂ on InSb", "family": "amorphous insulators on silicon, germanium and other cubic channels", "design": {"channel": "InSb", "host": "Al", "guest": "Hf", "share": 0.5, "nitrogen": 0.2}, "what": "one cell of amorphous Al₀.₅Hf₀.₅O₁.₂₇N₀.₃₂", "formula": "Al22Hf22N14O56", "method": "Quenched from the melt with the learned potential PET-MAD, which also gave the vibrations, and relaxed with its cell in r²SCAN (our DFT code). The gap with vibrations is from one snapshot, so its difference from the gap at rest is noisy. A gap is at Γ. It passes over one filled level for every 20 anions, and up to as many empty ones that are spread over fewer than ten atoms. The optical permittivity is from r²SCAN in VASP.", "check_against_measurements": {"summary": "This method failed its check, against internal photoemission from one group on 12 channels and photoemission from seven groups on silicon. Between channels, a change in the insulator's conduction edge over the channel's valence edge was 0.68 eV off (root mean square), where 0.5 was allowed and predicting no change gives 0.70. A change of insulator was 0.69 eV off for electrons, against 0.64, and 0.87 for holes, against 0.92. Without silica, both were about twice as far off as predicting no change. Against internal photoemission, the conduction edges of insulators other than silica lay 0.5 eV too low on silicon, on average, and 0.5 eV too high on germanium. Barriers for holes were 0.7 eV too high on average, and Al₂O₃'s and HfO₂'s on silicon 0.9 to 2.3 eV too high. Nine of the alloy channels weren't compared, SiGe among them. The channel's gap, which the barrier for electrons subtracts, is unchecked, as are the density, the permittivity and the bonds.", "properties": {}}, "caveats": ["By our own rule, a cell is partly crystallised if its cations' strongest Bragg peak is over half a perfect crystal's. Glassy ones have 0.15 to 0.4 of it, and some lie between.", "The hybrid's gaps of these glasses can miss those of real films by about 2 eV either way. Silica's is 9.9 eV against a measured 8.9 (Afanas'ev and Stesmans, 2000)."], "quench_ps": 13.8, "partly_crystallised": false, "density_g_cm3": 6.747, "optical_permittivity_zz": 3.959, "gap_ev": {"r2scan": 4.171, "hse06": 5.124, "dielectric_dependent_pbe0": 5.893, "dielectric_dependent_pbe0_with_vibrations": 5.713}, "cations": {"Al": {"anions_around": 4.318, "median_bond_angstrom": 1.821}, "Hf": {"anions_around": 6.227, "median_bond_angstrom": 2.151}}, "largest_force_left_ev_angstrom": 0.021, "structure_from_learned_potential": {"lattice_angstrom": [[11.149, 0.0, 0.0], [0.0, 11.149, 0.0], [0.0, 0.0, 11.149]], "sites_fractional": [["O", 0.9947, 0.4453, 0.3795], ["O", 0.4706, 0.9777, 0.172], ["O", 0.0531, 0.2726, 0.7922], ["O", 0.6019, 0.0342, 0.9441], ["Al", 0.625, 0.1742, 0.6303], ["Al", 0.7951, 0.1912, 0.438], ["Al", 0.8461, 0.4658, 0.3152], ["Hf", 0.6456, 0.6399, 0.333], ["O", 0.92, 0.4315, 0.1699], ["O", 0.5923, 0.6898, 0.8519], ["N", 0.4567, 0.9602, 0.4461], ["Hf", 0.5125, 0.3771, 0.8527], ["Hf", 0.8866, 0.7074, 0.5747], ["N", 0.6429, 0.8335, 0.3233], ["O", 0.9856, 0.8182, 0.4555], ["Hf", 0.0932, 0.9193, 0.0251], ["Al", 0.4817, 0.8788, 0.3039], ["O", 0.6724, 0.4018, 0.5161], ["O", 0.4538, 0.4213, 0.1324], ["Al", 0.9716, 0.178, 0.8911], ["O", 0.827, 0.6552, 0.9295], ["Al", 0.9899, 0.2413, 0.6389], ["O", 0.0587, 0.0545, 0.1511], ["Al", 0.9001, 0.5584, 0.8241], ["O", 0.93, 0.8626, 0.0043], ["O", 0.1101, 0.019, 0.3905], ["Al", 0.6134, 0.4414, 0.1208], ["O", 0.9553, 0.4047, 0.6263], ["O", 0.2736, 0.5624, 0.188], ["O", 0.7988, 0.308, 0.3318], ["O", 0.4746, 0.2204, 0.9621], ["N", 0.3543, 0.4967, 0.9031], ["O", 0.0634, 0.5636, 0.8266], ["Al", 0.7232, 0.039, 0.8328], ["O", 0.0698, 0.6479, 0.2532], ["N", 0.9635, 0.7933, 0.7345], ["N", 0.2025, 0.8745, 0.6179], ["O", 0.4044, 0.9388, 0.8134], ["O", 0.8918, 0.1114, 0.3346], ["Hf", 0.3265, 0.1236, 0.889], ["Hf", 0.123, 0.7017, 0.7241], ["Hf", 0.7708, 0.3993, 0.6566], ["O", 0.4938, 0.5077, 0.3548], ["Hf", 0.747, 0.8905, 0.1794], ["O", 0.7381, 0.8817, 0.8379], ["O", 0.6662, 0.0353, 0.686], ["O", 0.3924, 0.77, 0.231], ["O", 0.6721, 0.7988, 0.0471], ["Hf", 0.6176, 0.6739, 0.6718], ["O", 0.6385, 0.2909, 0.7407], ["Hf", 0.1062, 0.4627, 0.2345], ["Al", 0.3557, 0.542, 0.7361], ["Hf", 0.3662, 0.9628, 0.6243], ["O", 0.4649, 0.22, 0.2553], ["N", 0.7242, 0.0653, 0.1592], ["O", 0.4244, 0.3335, 0.4807], ["O", 0.8267, 0.143, 0.8663], ["Hf", 0.3747, 0.3938, 0.2953], ["Al", 0.6731, 0.6364, 0.9806], ["O", 0.4633, 0.1485, 0.62], ["Hf", 0.2985, 0.2562, 0.6205], ["Al", 0.9541, 0.4047, 0.0206], ["O", 0.2951, 0.1417, 0.4654], ["Al", 0.3505, 0.8792, 0.1075], ["O", 0.9684, 0.2403, 0.0452], ["N", 0.5072, 0.5039, 0.6861], ["O", 0.2098, 0.2344, 0.9782], ["Hf", 0.5618, 0.8609, 0.9119], ["O", 0.7369, 0.7995, 0.5813], ["N", 0.6514, 0.1195, 0.4683], ["O", 0.5865, 0.6283, 0.5008], ["Hf", 0.0974, 0.9828, 0.7279], ["Al", 0.2281, 0.7132, 0.2525], ["O", 0.5756, 0.6113, 0.1124], ["O", 0.3502, 0.2896, 0.7944], ["Al", 0.1601, 0.1756, 0.3923], ["O", 0.9938, 0.0825, 0.6397], ["N", 0.2324, 0.4447, 0.6721], ["O", 0.6721, 0.2885, 0.1125], ["O", 0.7072, 0.4954, 0.2372], ["Al", 0.9924, 0.0015, 0.2889], ["Al", 0.8686, 0.8033, 0.8732], ["Hf", 0.1051, 0.46, 0.5289], ["Al", 0.5269, 0.4679, 0.515], ["Al", 0.1373, 0.8731, 0.4671], ["Al", 0.9538, 0.7275, 0.3247], ["O", 0.1173, 0.2624, 0.5295], ["O", 0.107, 0.4405, 0.0337], ["N", 0.4076, 0.7743, 0.9897], ["Hf", 0.5581, 0.1358, 0.1039], ["Al", 0.3197, 0.808, 0.8588], ["O", 0.3112, 0.6932, 0.7496], ["N", 0.7929, 0.5832, 0.6907], ["Hf", 0.6301, 0.9302, 0.5216], ["N", 0.2506, 0.0938, 0.7184], ["N", 0.8297, 0.6319, 0.3811], ["O", 0.5183, 0.8379, 0.6419], ["O", 0.063, 0.0494, 0.8981], ["O", 0.2254, 0.4627, 0.3874], ["Al", 0.1258, 0.1999, 0.1114], ["Hf", 0.1906, 0.3978, 0.8673], ["O", 0.6299, 0.471, 0.9567], ["O", 0.1971, 0.8212, 0.1352], ["O", 0.2825, 0.0034, 0.0207], ["Hf", 0.8237, 0.2146, 0.1787], ["O", 0.2238, 0.7782, 0.3893], ["O", 0.8301, 0.231, 0.5871], ["Hf", 0.3998, 0.5914, 0.0593], ["Hf", 0.4735, 0.1472, 0.4194], ["O", 0.0606, 0.6288, 0.5721], ["O", 0.1651, 0.8344, 0.8694], ["O", 0.8736, 0.419, 0.8902], ["O", 0.918, 0.8663, 0.2439], ["N", 0.169, 0.2711, 0.2517]]}, "structure_after_r2scan": {"lattice_angstrom": [[11.282, -0.263, 0.184], [-0.263, 11.143, -0.059], [0.184, -0.059, 10.997]], "sites_fractional": [["O", 0.9932, 0.445, 0.3866], ["O", 0.4629, 0.9806, 0.1838], ["O", 0.0561, 0.2732, 0.7984], ["O", 0.5962, 0.0285, 0.939], ["Al", 0.6155, 0.1734, 0.6345], ["Al", 0.7944, 0.1869, 0.4361], ["Al", 0.845, 0.465, 0.3174], ["Hf", 0.6486, 0.6373, 0.3277], ["O", 0.9265, 0.4261, 0.1754], ["O", 0.5946, 0.6798, 0.8525], ["N", 0.4624, 0.9473, 0.4559], ["Hf", 0.509, 0.3838, 0.8545], ["Hf", 0.891, 0.7103, 0.5754], ["N", 0.6433, 0.8279, 0.3114], ["O", 0.9907, 0.8146, 0.4506], ["Hf", 0.0914, 0.9156, 0.0297], ["Al", 0.4838, 0.8689, 0.3028], ["O", 0.6749, 0.41, 0.5143], ["O", 0.4515, 0.4225, 0.1294], ["Al", 0.9754, 0.1736, 0.897], ["O", 0.8242, 0.6596, 0.9306], ["Al", 0.9905, 0.2418, 0.6442], ["O", 0.0654, 0.053, 0.1531], ["Al", 0.8955, 0.5555, 0.8319], ["O", 0.9216, 0.868, 0.0112], ["O", 0.103, 0.0212, 0.3917], ["Al", 0.6127, 0.4397, 0.1214], ["O", 0.9613, 0.4027, 0.6373], ["O", 0.2696, 0.5659, 0.1829], ["O", 0.792, 0.3059, 0.3328], ["O", 0.4757, 0.2186, 0.9563], ["N", 0.3581, 0.5026, 0.9061], ["O", 0.0541, 0.5735, 0.8334], ["Al", 0.7254, 0.0435, 0.8352], ["O", 0.0712, 0.6476, 0.2544], ["N", 0.9668, 0.8011, 0.735], ["N", 0.192, 0.8777, 0.6144], ["O", 0.3937, 0.9461, 0.8007], ["O", 0.8876, 0.112, 0.3275], ["Hf", 0.3268, 0.1233, 0.8859], ["Hf", 0.1216, 0.7024, 0.7264], ["Hf", 0.7749, 0.3956, 0.6501], ["O", 0.5, 0.499, 0.3499], ["Hf", 0.7513, 0.8912, 0.1634], ["O", 0.7477, 0.8889, 0.829], ["O", 0.656, 0.0386, 0.6936], ["O", 0.3936, 0.7624, 0.2168], ["O", 0.6683, 0.8065, 0.0327], ["Hf", 0.6265, 0.6599, 0.6719], ["O", 0.6377, 0.2952, 0.7392], ["Hf", 0.1086, 0.4624, 0.2399], ["Al", 0.3567, 0.5475, 0.7376], ["Hf", 0.3464, 0.9758, 0.621], ["O", 0.4649, 0.2184, 0.2572], ["N", 0.7178, 0.0652, 0.1536], ["O", 0.4217, 0.3295, 0.4792], ["O", 0.8297, 0.1483, 0.871], ["Hf", 0.3742, 0.3835, 0.2931], ["Al", 0.6717, 0.6446, 0.9843], ["O", 0.459, 0.1533, 0.6193], ["Hf", 0.2974, 0.2611, 0.6209], ["Al", 0.961, 0.403, 0.0229], ["O", 0.2956, 0.1274, 0.4686], ["Al", 0.353, 0.8827, 0.1032], ["O", 0.9731, 0.2371, 0.0511], ["N", 0.5044, 0.5006, 0.6844], ["O", 0.2122, 0.2322, 0.9794], ["Hf", 0.5592, 0.8583, 0.874], ["O", 0.7449, 0.7983, 0.5711], ["N", 0.6491, 0.1159, 0.4725], ["O", 0.5805, 0.6314, 0.4986], ["Hf", 0.0823, 0.9786, 0.7282], ["Al", 0.2271, 0.7143, 0.2477], ["O", 0.58, 0.6163, 0.1242], ["O", 0.3497, 0.2928, 0.7945], ["Al", 0.1659, 0.1727, 0.3958], ["O", 0.9857, 0.0832, 0.6476], ["N", 0.2333, 0.4454, 0.6755], ["O", 0.6674, 0.2866, 0.11], ["O", 0.7146, 0.4936, 0.2295], ["Al", 0.9879, 0.0038, 0.2899], ["Al", 0.8658, 0.8081, 0.8747], ["Hf", 0.1073, 0.4613, 0.5329], ["Al", 0.5276, 0.4658, 0.5109], ["Al", 0.1373, 0.8764, 0.4603], ["Al", 0.952, 0.7269, 0.3186], ["O", 0.1221, 0.2616, 0.5318], ["O", 0.1128, 0.4381, 0.0359], ["N", 0.4108, 0.7812, 0.9782], ["Hf", 0.5561, 0.131, 0.0978], ["Al", 0.3145, 0.8125, 0.8573], ["O", 0.3061, 0.696, 0.7461], ["N", 0.7978, 0.5795, 0.6924], ["Hf", 0.6292, 0.9245, 0.534], ["N", 0.2417, 0.0986, 0.7176], ["N", 0.8302, 0.6283, 0.3805], ["O", 0.5435, 0.8255, 0.6773], ["O", 0.0601, 0.0455, 0.9025], ["O", 0.2282, 0.4658, 0.3883], ["Al", 0.1284, 0.2001, 0.1155], ["Hf", 0.1987, 0.3935, 0.8727], ["O", 0.6276, 0.4755, 0.9589], ["O", 0.1989, 0.8207, 0.1308], ["O", 0.2857, 0.0042, 0.0201], ["Hf", 0.8158, 0.2189, 0.1745], ["O", 0.232, 0.7928, 0.3804], ["O", 0.836, 0.2316, 0.5819], ["Hf", 0.4068, 0.6026, 0.0663], ["Hf", 0.4763, 0.1374, 0.4183], ["O", 0.0603, 0.6286, 0.5735], ["O", 0.1625, 0.8355, 0.8715], ["O", 0.8712, 0.4186, 0.9039], ["O", 0.9172, 0.8657, 0.2438], ["N", 0.1786, 0.2716, 0.2558]]}, "run_times": ["r²SCAN and HSE06 on the channel's crystal in our DFT code (8 atoms): 59 s on 16 vCPUs (AMD EPYC).", "melt, quench and vibrations of the glass with PET-MAD, 6 runs (114 atoms): 3,104 to 4,281 s each on 4 vCPUs (AMD EPYC).", "r²SCAN relaxation of the glass in our DFT code, 6 runs (114 atoms): 205 to 747 s each on 16 vCPUs (Intel Xeon).", "levels of the glass in our DFT code, once with HSE06 and twice with dielectric-dependent PBE0, 6 runs (114 atoms): 409 to 640 s each on 16 vCPUs (AMD EPYC).", "melt and quench of the insulator on the channel with PET-MAD, 10 runs (296 atoms): 1,260 to 3,901 s each on 16 vCPUs (AMD EPYC).", "r²SCAN relaxation of the stack in our DFT code, 10 runs (296 atoms): 622 to 1,046 s each on 16 vCPUs (AMD EPYC, Intel Xeon)."]}